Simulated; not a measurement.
{"formula": "BeTe", "space_group": "F-43m", "property": "the gap and the moments in a hybrid functional", "method": {"name": "a hybrid functional, starting from the crystal as relaxed in r²SCAN", "program": "dft", "settings": {"hybrid": "B3LYP"}, "run_in": "B3LYP", "as_run": ["The DFT code calculated the crystal as relaxed in r²SCAN, with no atom moved, in B3LYP, which has 20% exact exchange at every range, with parameters fitted to molecules."], "in_general": "Bands and any moments are made self-consistent in the hybrid from the ground state's magnetic order, with atoms held and without spin–orbit coupling. The less a crystal screens, the more exact exchange it needs. In our tests against 125 nonmagnetic solids' measured gaps, HSE06 was mostly nearer where PBE0 gave under 5 eV, which averaged 0.5 too wide. PBE0 was nearer above. Beyond 6.5 eV both fell short. The DFT code gives the levels and the moments, and our own scripts find the band edges among them.", "caveats": ["Spin–orbit coupling, which is left out, may narrow this gap. In our tests on 257 tellurides, pooled over methods from PBE and r²SCAN to hybrids and G₀W₀, it took 0.2 eV off the gap in the median, and up to 0.6."]}, "notes": ["The DFT code calculated the crystal as relaxed in r²SCAN, with no atom moved, in B3LYP, which has 20% exact exchange at every range, with parameters fitted to molecules."], "structure": {"cell": {"a": 5.658}, "sites": [["Be", "4a", 0, 0, 0], ["Te", "4c", 0.25, 0.25, 0.25]], "relaxed_in": "r²SCAN", "starting_structure": "a calculated one from the Materials Project"}, "values": {"band_gap_by_B3LYP_in_eV": 3.35}, "notes_on_the_results": {"notes": ["Band gap (B3LYP): 3.35 eV, indirect, from Γ to X. The least direct gap is 4.97 eV, at Γ. Spin–orbit coupling, which is left out, may narrow this gap. In our tests on 257 tellurides, pooled over methods from PBE and r²SCAN to hybrids and G₀W₀, it took 0.2 eV off the gap in the median, and up to 0.6. r²SCAN's own gap is 2.37 eV, and its least direct gap is 4.04 eV."]}, "run_times": {"this_calculation": ["B3LYP single point (2 atoms, 6×6×6 k-mesh): 15 s on 16 vCPUs (Intel Xeon)."]}}